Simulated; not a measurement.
{"formula": "Rh5Pd", "space_group": "P4/mmm", "property": "relaxed structure and formation energy", "method": {"name": "r²SCAN", "program": "dft", "known_error": "On alloys and other crystals with few anions or none in our tests, it missed measured formation enthalpies by 0.05 eV per atom and volumes by 1.5% on average. Its competing phases and elements may have used any of our builds. Put on one zero, their energies agreed within 0.13 meV per atom in nine of ten, but about one magnetic run in fifty ended in another state."}, "notes": ["A learned potential took the relaxation's first steps, and DFT finished it. No distortion of lower symmetry was looked for, except any that an order of spins or orbitals brings, so the crystal may be unstable against one.", "The hull is built from a list of measured and predicted phases of these elements, in the same method. Most of those were relaxed by a learned potential and then loosely by DFT, which in a few left the potential's cell as it was.", "In our tests the cohesive energies of 22 transition metals missed by 0.4 eV per atom on average, and a compound carries its elements' errors in proportion.", "The states at the Fermi level are averaged over about 0.1 eV.", "A label such as Rh1 counts that element's sites, in the structure's order.", "The formation energy is relative to fcc Rh and fcc Pd (ferromagnetic in r²SCAN, unlike the real metal; the moments lower that metal by about 10 meV per Pd atom).", "Our list of phases has no other structure of this formula, so none was compared."], "structure": {"cell": {"a": 2.697, "c": 11.477}, "sites": [["Rh", "1a", 0, 0, 0], ["Rh", "2g", 0, 0, 0.3272], ["Rh", "2h", 0.5, 0.5, 0.1657], ["Pd", "1d", 0.5, 0.5, 0.5]], "relaxed_in": "r²SCAN", "before_relaxation": {"source": "a calculated one from the Alexandria database", "space_group": "P4/mmm", "cell": {"a": 2.731, "c": 11.555}, "sites": [["Rh", "1a", 0, 0, 0], ["Rh", "2g", 0, 0, 0.328], ["Rh", "2h", 0.5, 0.5, 0.1657], ["Pd", "1d", 0.5, 0.5, 0.5]]}}, "values": {"formation_energy_eV_per_atom": 0.037, "energy_above_hull_meV_per_atom": 37, "cohesive_energy_eV_per_atom": 5.18, "band_gap_eV": 0.0, "states_at_fermi_level_per_eV_per_atom": 1.49, "unenhanced_sommerfeld_coefficient_mJ_per_K2_per_mol_of_atoms": 3.5, "density_g_per_cm3": 12.35, "volume_Å3_per_atom": 13.92, "magnetic_order": "none", "dimensions_of_bonding": 3, "is_polar": false, "nearest_neighbours_Å": {"Rh–Rh": 2.66, "Pd–Pd": 2.7}, "neighbours": {"Rh1": "12 Rh (8 at 2.69 and 4 at 2.70 Å) [cuboctahedron]", "Rh2": "8 Rh (4 at 2.66 and 4 at 2.70 Å) and 4 Pd at 2.75 Å [cuboctahedron]", "Rh3": "12 Rh (4 at 2.66, 4 at 2.69 and 4 at 2.70 Å) [cuboctahedron]", "Pd": "4 Pd at 2.70 Å and 8 Rh at 2.75 Å [cuboctahedron]"}, "lowest_mixture_of_other_formulas": [{"formula": "Rh", "share_of_atoms": 0.833}, {"formula": "Pd", "share_of_atoms": 0.167}], "energy_above_that_mixture_meV_per_atom": 37}, "notes_on_the_results": {"notes": ["No lower state came from starting with parallel or opposed spins."]}, "run_times": {"relaxation_and_ground_state": ["The learned potential PET-MAD, first guess at the structure, which DFT may not use (6 atoms): 14 s on 4 vCPUs (AMD EPYC).", "r²SCAN single point, 19 runs: from 8 s (6 atoms, 507 k-points, light settings) to 28 s (6 atoms, 507 k-points, spin-polarised, light settings) on 4 vCPUs (AMD EPYC), summing to 5.0 min.", "r²SCAN relaxation (6 atoms, 484 k-points, 4 steps): 20 s on 4 vCPUs (AMD EPYC).", "r²SCAN single point, 2 runs (12 atoms, 200 k-points, spin-polarised, light settings): 58 to 61 s each on 4 vCPUs (AMD EPYC).", "r²SCAN single point with band energies (6 atoms, 512 k-points, bands at 241 k-points): 20 s on 4 vCPUs (AMD EPYC).", "Together these used 32 vCPU-minutes."]}}